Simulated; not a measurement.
{"property": "migration barrier of a dopant or an impurity", "host": "HfO2", "host_structure": "monoclinic", "guest": "Sn", "defect": "interstitial Sn", "charge": 4, "unpaired_electrons": 0, "choice_of_charge": "A rough first look in r²SCAN tried the charges +4, +2 and 0. This one was taken as the lowest of those over part of the gap. It needn't be the stable one at a given Fermi level.", "definition": "The highest point of the lowest path that was found on which the guest can travel without end in at least one direction, counted from the defect's lowest form (a form is a relaxed local minimum), at a fixed charge and spin. As for diffusion in equilibrium, the path needn't pass through that form, though a guest that starts there has to get out of it first. The guest may take a host atom's site while that atom stays beside it (within 3.3 Å for the lowest form, unless the path has a lower one, and about 4.7 Å on the way, or 0.3 Å more in the larger cell). It leaves out the energy to form the defect, and any trapping at others.", "method": "Plane-wave PAW DFT in our DFT code, on the host's r²SCAN lattice, with the supercell fixed and all atoms free. Forms were relaxed from many starts and joined by climbing-image elastic bands, in r²SCAN at 420 eV, in 96 sites with one mean-value k-point. The search then went on from its low forms and hops in 240 sites with the Γ point. In all it took 165 relaxations and 112 bands in r²SCAN. r²SCAN's barrier is from single points on the deciding structures, at 520 eV with one mean-value k-point. HSE06's adds to each of those the change from r²SCAN to HSE06 in the 96-site cell, where both relaxed the forms and the bands. HSE06 had no search of its own. The barrier has no spin polarisation. Single points at 420 eV, with the searches' k-points, then tested the lowest form and the highest saddle against r²SCAN's triplet and, if that lay under 2.5 eV above, against a start with opposite spins. Warnings about magnetism can come from those. A charged cell has a uniform background, and no correction, which would nearly cancel in a barrier. There is no zero-point, thermal, spin–orbit or added dispersion term.", "known_errors": "Against measured barriers of interstitials, r²SCAN missed 13 in covalent semiconductors, mostly silicon, by 0.11 eV on average (at worst 0.75 too low); 5 of H, Li and He in TiO₂, SnO₂ and In₂O₃ by 0.42 eV on average (at worst 1.15 too low); and 10 loosely measured ones, most in nitrides, by 0.43 eV on average (at worst 1.15 too low). HSE06 did about as well. None was of a halogen or in HfO₂, ZrO₂ or Al₂O₃, and a measured barrier can include trapping or be along a harder direction. The search can miss a lower form or path. A second one, with other random starts and twice the effort, moved 3 of 97 barriers by over 0.1 eV. VASP, on the same structures, came within 0.02 eV of 18 r²SCAN barriers of closed-shell defects in hosts with a gap, on average, and 0.11 at worst.", "migration_barrier_eV": {"r2SCAN": 2.44, "HSE06": 2.49}, "r2SCAN_barrier_is_for_travel": "within the (-1 0 2) plane", "directions": {"about": "These are r²SCAN's as relaxed, and those by extent count from form A. Directions and planes are in the conventional cell, and stand for their equivalents, which together may span more dimensions than one path does. All but the lowest had a lighter search, and so are upper bounds.", "r2SCAN_barriers_by_extent_of_travel_eV": {"within the (-1 0 2) plane": 2.44, "in all three dimensions": 2.63}}, "path": {"about": "Structures and energies here are r²SCAN's as relaxed, before the final single points, and energies count from form A. A letter stands for all of a form's copies by symmetry, and a hop may be taken either way. Up to five of the lowest forms are listed, with those on the path. Other atoms than those named may lie well off their sites.", "forms": {"A": {"r2SCAN_energy_eV": 0.0, "is": "Sn between the sites. Nearest to the guest are 4 O at 1.97 to 1.99 Å and 2 O at 2.25 to 2.26 Å."}, "B": {"r2SCAN_energy_eV": 0.35, "is": "Sn 0.6 Å from a site of Hf, with a displaced Hf atom 2.6 Å from it. Nearest to the guest are 6 O at 1.96 to 2.31 Å."}, "C": {"r2SCAN_energy_eV": 0.43, "is": "Sn on a site of Hf, with a displaced Hf atom 3.2 Å from it. Nearest to the guest are 6 O at 1.97 to 2.24 Å."}, "D": {"r2SCAN_energy_eV": 0.7, "is": "Sn 0.3 Å from a site of Hf, with a displaced Hf atom 2.9 Å from it. Nearest to the guest are 7 O at 2.02 to 2.31 Å."}, "E": {"r2SCAN_energy_eV": 0.71, "is": "Sn on a site of Hf, with a displaced Hf atom 3.0 Å from it. Nearest to the guest are 7 O at 2.00 to 2.26 Å."}, "F": {"r2SCAN_energy_eV": 1.53, "is": "Sn between the sites. Nearest to the guest are 6 O at 1.93 to 2.17 Å."}, "G": {"r2SCAN_energy_eV": 2.04, "is": "Sn between the sites. Nearest to the guest are 6 O at 1.97 to 2.21 Å."}}, "hops": [{"hop": 1, "between": ["A", "G"], "largest_moves": "Hf by 1.5 Å and Sn by 1.4 Å", "r2SCAN_energies_along_it_eV": [0.0, 0.07, 0.33, 0.66, 1.51, 2.32, 2.04]}, {"hop": 2, "between": ["B", "G"], "largest_moves": "Sn by 2.5 Å", "r2SCAN_energies_along_it_eV": [0.35, 0.59, 1.22, 1.92, 2.24, 2.11, 2.04]}, {"hop": 3, "between": ["F", "B"], "largest_moves": "Sn by 2.3 Å", "r2SCAN_energies_along_it_eV": [1.53, 1.81, 2.32, 2.44, 1.83, 0.85, 0.46, 0.35], "is_the_highest": true}, {"hop": 4, "between": ["A", "F"], "largest_moves": "Hf by 1.6 Å and Sn by 1.1 Å", "r2SCAN_energies_along_it_eV": [0.0, 0.04, 0.28, 0.66, 1.39, 1.91, 1.53]}], "a_sequence_of_hops_that_repeats": [1, 2, 3, 4], "at_the_highest_saddle": "Nearest to the guest are 3 O at 1.92 to 1.97 Å and 2 O at 2.20 to 2.36 Å."}, "r2SCAN_as_relaxed_by_sites_in_the_supercell_eV": {"96": 2.47, "240": 2.44, "96, for the larger cell's form and saddle": 2.45}, "structures": {"about": "The cells are the host's r²SCAN ones. The atoms are those within 4.5 Å of the guest, in Å from it, as r²SCAN relaxed them. The saddle needn't lie beside the lowest form.", "space_group": "P2_1/c (14)", "conventional_cell_ang": [[5.114, 0.0, 0.0], [0.0, 5.182, 0.0], [-0.871, 0.0, 5.223]], "supercell_ang": [[-3.373, 10.363, -10.446], [3.373, 10.363, 10.446], [14.471, 0.0, 5.223]], "lowest_form": ["Sn 0.00 0.00 0.00", "O 0.07 0.86 1.78", "O -0.07 -0.86 -1.78", "O -0.59 -1.69 0.87", "O 0.59 1.69 -0.88", "O 2.00 -1.03 -0.07", "O -2.01 1.03 0.07", "Hf 2.03 0.29 -1.81", "Hf -2.04 -0.28 1.81", "Hf 1.36 2.54 1.11", "Hf -1.37 -2.54 -1.11", "O 2.88 1.32 0.05", "O -2.88 -1.32 -0.06", "Hf 1.24 -2.86 1.14", "Hf -1.25 2.86 -1.14", "O 1.84 -1.33 2.50", "O -1.85 1.33 -2.50", "O 0.43 -3.42 -0.78", "O -0.43 3.43 0.78", "O -1.00 -0.87 3.45", "O 0.99 0.87 -3.45", "Hf 3.45 -0.16 1.54", "Hf -3.45 0.16 -1.54", "O 2.34 1.37 2.70", "Hf 0.81 0.20 3.74", "O -2.35 -1.36 -2.71", "Hf -0.81 -0.20 -3.74", "O 2.79 -1.33 -2.76", "O -2.80 1.33 2.76"], "highest_saddle": ["Sn 0.00 0.00 0.00", "O 1.87 -0.03 -0.43", "O -0.91 0.30 -1.67", "O -1.51 -0.43 1.20", "O 0.67 0.16 2.08", "O 0.64 -2.19 -0.63", "Hf -1.18 1.54 2.01", "O -1.96 2.05 0.28", "O 0.94 2.60 -0.76", "Hf 0.18 -1.31 -2.58", "Hf 2.23 -1.61 0.97", "O 0.45 -2.58 1.93", "O 0.41 2.69 1.97", "Hf 2.48 1.53 -1.75", "Hf -0.65 -1.28 3.17", "Hf -2.71 1.49 -1.74", "O -1.98 -2.97 0.19", "O 1.75 0.01 -3.18", "Hf -3.27 -1.58 0.90", "O -1.56 -2.25 -2.55", "O -3.75 -0.06 -0.51", "O 3.27 2.21 0.15", "O 3.83 -0.46 1.22", "O -1.51 2.98 -2.37", "Hf -0.27 -4.07 0.48", "O -1.83 0.48 3.66", "Hf 2.01 3.62 0.85", "Hf 1.66 1.54 3.59", "O -2.41 -2.16 2.82", "O -0.55 -0.51 -4.28", "O 1.31 2.54 -3.37", "O 3.15 -3.10 0.16"]}, "warnings_in_any_run_including_those_set_aside": {"cutoff_below_recommended": "The cutoff of 420 eV is below the recommended 500 eV.", "changed_orbitals": "An atom's p, d or f electrons moved to other orbitals or atoms between two SCF runs.", "neb_end_point": "The first end point is at least 0.026 eV higher than another geometry on the same side of the energy maximum, so the barrier from this end point is underestimated."}, "run_times": ["a first look at one charge, with several r²SCAN relaxations side by side, in our DFT code (97 atoms): 510 s on 16 vCPUs (AMD EPYC).", "a stretch of the search, which is many r²SCAN relaxations and elastic bands, in our DFT code, 5 runs (97 to 241 atoms): 538 to 6,523 s each on 16 vCPUs (AMD EPYC, Intel Xeon).", "r²SCAN single point, in our DFT code, 2 runs (97 atoms): 33 to 36 s each on 16 vCPUs (AMD EPYC).", "r²SCAN single point, at the higher cutoff and on the finer mesh, in our DFT code, 5 runs (241 atoms): 109 to 171 s each on 16 vCPUs (AMD EPYC).", "relaxations in r²SCAN and then in HSE06, in our DFT code (97 atoms): 167 s on 16 vCPUs (AMD EPYC).", "elastic bands in r²SCAN and then in HSE06, with their ends' relaxations, in our DFT code, 4 runs (97 atoms): 711 to 1,052 s each on 16 vCPUs (AMD EPYC).", "HSE06 single point, in our DFT code (97 atoms): 99 s on 16 vCPUs (AMD EPYC).", "r²SCAN single points that test a closed shell against spin-polarised states, in our DFT code, 3 runs (97 to 241 atoms): 94 to 351 s each on 16 vCPUs (AMD EPYC)."]}